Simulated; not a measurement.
{"formula": "Sr2GaAsTe5", "space_group": "Cmc2_1", "property": "relaxed structure and formation energy", "method": {"name": "r²SCAN+rVV10", "program": "dft"}, "notes": ["A learned potential took the relaxation's first steps, and DFT finished it. No distortion of lower symmetry was looked for, except any that an order of spins or orbitals brings, so the crystal may be unstable against one.", "The values with spin–orbit coupling rest on a further run, with no atom moved. All the others leave it out.", "The hull is built from a list of measured and predicted phases of these elements, in the same method. Most of those were relaxed by a learned potential and then loosely by DFT, which in a few left the potential's cell as it was.", "A label such as Sr1 counts that element's sites, in the structure's order.", "Our list of phases has no other structure of this formula, so none was compared.", "Without spin–orbit coupling, a narrow gap in r²SCAN+rVV10 of a compound of Sb, Te, Hg or Tl can be too wide as well as too narrow."], "values": {"formation_energy_eV_per_atom": -0.99, "energy_above_hull_meV_per_atom": 33, "cohesive_energy_eV_per_atom": 3.49, "band_gap_eV": 0.93, "gap_is_direct": false, "least_direct_gap_eV": 1.18, "density_g_per_cm3": 5.59, "volume_Å3_per_atom": 31.61, "magnetic_order": "none", "formation_energy_with_spin_orbit_eV_per_atom": -0.983, "band_gap_with_spin_orbit_eV": 0.84, "least_direct_gap_with_spin_orbit_eV": 1.01, "dimensions_of_bonding": 3, "is_polar": true, "nearest_neighbours_Å": {"Ga–Te": 2.59, "As–Te": 2.68, "Sr–Te": 3.32}, "neighbours": {"Sr1 and Sr2": "8 Te at 3.32 to 3.68 Å", "Ga": "4 Te (1 at 2.59, 1 at 2.65 and 2 at 2.66 Å) [GaTe₄ tetrahedron, angles 100 to 114°]", "As": "5 Te (1 at 2.68, 2 at 2.87 and 2 at 3.02 Å)", "Te1": "2 Ga at 2.66 Å (109° apart) and 2 Sr at 3.58 and 3.68 Å", "Te2": "2 As at 2.87 Å (97° apart) and 3 Sr (1 at 3.32 and 2 at 3.41 Å)", "Te3": "1 Ga at 2.65 Å, 2 As at 3.02 Å and 3 Sr (1 at 3.63 and 2 at 3.67 Å)", "Te4": "1 As at 2.68 Å and 4 Sr at 3.37 Å", "Te5": "1 Ga at 2.59 Å and 4 Sr (2 at 3.32 and 2 at 3.35 Å)"}, "lowest_mixture_of_other_formulas": [{"formula": "SrGa2Te4", "space_group": "Cccm", "share_of_atoms": 0.389, "formation_energy_eV_per_atom": -0.876, "structure_is_from": "the Materials Project"}, {"formula": "SrTe", "space_group": "Fm-3m", "share_of_atoms": 0.333, "formation_energy_eV_per_atom": -2.04, "structure_is_from": "the Materials Project"}, {"formula": "As2Te3", "space_group": "C2/m", "share_of_atoms": 0.278, "formation_energy_eV_per_atom": -0.007, "structure_is_from": "the Materials Project"}], "energy_above_that_mixture_meV_per_atom": 33}, "structure": {"cell": {"a": 4.316, "b": 19.699, "c": 13.385}, "sites": [["Sr", "4a", 0, 0.1104, 0], ["Sr", "4a", 0, 0.1282, 0.377], ["Ga", "4a", 0, 0.4322, 0.2393], ["As", "4a", 0, 0.2173, 0.6601], ["Te", "4a", 0, 0.0496, 0.6264], ["Te", "4a", 0, 0.2782, 0.0186], ["Te", "4a", 0, 0.3075, 0.3136], ["Te", "4a", 0, 0.3521, 0.6857], ["Te", "4a", 0, 0.4984, 0.9033]], "relaxed_in": "r²SCAN+rVV10", "before_relaxation": {"source": "a calculated one from the Alexandria database", "space_group": "Cmc2_1", "cell": {"a": 4.367, "b": 19.968, "c": 13.477}, "sites": [["Sr", "4a", 0, 0.1106, 0], ["Sr", "4a", 0, 0.1271, 0.375], ["Ga", "4a", 0, 0.4313, 0.2365], ["As", "4a", 0, 0.2168, 0.6577], ["Te", "4a", 0, 0.0514, 0.6222], ["Te", "4a", 0, 0.2774, 0.0151], ["Te", "4a", 0, 0.3064, 0.31], ["Te", "4a", 0, 0.3515, 0.6844], ["Te", "4a", 0, 0.4995, 0.902]]}}, "notes_on_the_results": {"notes": ["The formation energy is relative to fcc Sr (ferromagnetic in r²SCAN+rVV10, unlike the real metal; the moments lower that metal by about 8 meV per Sr atom), α-Ga, grey As and trigonal Te.", "No moments survive from a start with parallel spins.", "The band gap is indirect, from a point near k = (0.24, 1, 0) to Γ. The least direct gap lies at Γ. Here k is in the reciprocal axes of the conventional cell."], "on_the_method": {"known_error": "On compounds with a large volume per atom in our tests, it missed measured formation enthalpies by 0.06 eV per atom and volumes by 1.7% on average. Its competing phases and elements may have used any of our builds. Put on one zero, their energies agreed within 0.13 meV per atom in nine of ten, but about one magnetic run in fifty ended in another state."}}, "run_times": {"relaxation_and_ground_state": ["The learned potential PET-MAD, first guess at the structure, which DFT may not use (18 atoms): 14 s on 4 vCPUs (AMD EPYC).", "r²SCAN+rVV10 single point, 2 runs (18 atoms): 31 s (24 k-points) and 57 s (20 k-points, spin-polarised) on 4 vCPUs.", "r²SCAN+rVV10 single point (18 atoms, 80 k-points): 19 s on 16 vCPUs (AMD EPYC).", "r²SCAN+rVV10 relaxation (18 atoms, 40 k-points, 6 steps): 27 s on 16 vCPUs (AMD EPYC).", "r²SCAN+rVV10 single point with band energies, 3 runs (18 atoms, 80 k-points): from 21 s (bands at 10 k-points) to 32 s (bands at 69 k-points) on 16 vCPUs (AMD EPYC), summing to 80 s.", "r²SCAN+rVV10+SOC single point with band energies (18 atoms, 24 k-points, bands at 11 k-points): 32 s on 16 vCPUs (AMD EPYC).", "Together these used 49 vCPU-minutes."]}}